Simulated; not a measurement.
{"material": "A free film of non-polar orthorhombic (Pbcn) HfO2 with (101) faces, 8 layers of cations thick, at its crystal's own lattice, with 3 × (H2O taken up) on each face of the cell", "series": ["A free film of non-polar orthorhombic (Pbcn) HfO2 with (101) faces, 8 layers of cations thick, at its crystal's own lattice, with both faces ended alike. What changes is the ending.", "A free film of HfO2 with faces that come from the fluorite cube's {110}, 8 layers of cations thick, at its crystal's own lattice, with 3 × (H2O taken up) on each face of the cell. What changes is the phase and its face.", "A free film of non-polar orthorhombic (Pbcn) HfO2 with (101) faces, 8 layers of cations thick, at its crystal's own lattice, with n × (H2O taken up) on each face of the cell. What changes is the number n.", "A free film of a compound in the phase non-polar orthorhombic (Pbcn) with (101) faces, 8 layers of cations thick, at its crystal's own lattice, with 3 × (H2O taken up) on each face of the cell. What changes is the compound."], "method": "Plane-wave PAW DFT in VASP 6.6.1, with static nuclei and a 600 eV cutoff, on a neutral periodic film of Hf16O38H12 with 14 Å of vacuum and a dipole correction. It was cut from the crystal's r²SCAN+rVV10 structure (indexed on a cell of 4.899, 5.708 and 5.204 Å at 90.0°, 90.0° and 90.0°), with a face of 5.708 × 7.148 Å at 90.0°. Energies are on a 2×1 k-mesh that is shifted off Γ. Levels are on a 2×2 one with Γ, which can miss a band's edge, and so are HSE06's energies, as differences from r²SCAN+rVV10's. One-shot HSE06 is HSE06's energy and levels on r²SCAN+rVV10's orbitals, without self-consistency. There is no vibrational energy, substrate or electrode. The learned potential PET-MAD, with an electrostatic term of ours, relaxed 1627 arrangements of a face on 2 cuts of the crystal, with the inside held, and then 79 whole films. It also relaxed 13 starts made from the forms that like films take at another thickness or strain, in a smaller cell or in a like compound. With steps from PET-MAD, r²SCAN+rVV10 relaxed 3 structures, and this is the lowest that keeps the phase. The others ended +0.02 and +0.03 eV from it. No larger cell was searched, and no other phase unless this film or a like one fell into it. Every atom was free, with no symmetry. The other functionals' values are single points on that structure and on its crystal's. By our own marks, a film keeps its phase if at most a twentieth of its middle layers' bonds break, as few are new, and as vectors they lie within 0.35 Å of the crystal's on average. A bond that moves by over 1.2 Å counts as broken.", "known_errors": ["r²SCAN+rVV10's adsorption energies of water, with no vibrations, against 10 heats measured on oxides' powders: 39% off on average (our mark is 25%), and 10 are too large in size; the changes between them are 59% off (mark 50%), and 26 of 33 go the right way. This missed our marks.", "r²SCAN+rVV10's adsorption energies of water and ammonia, with no vibrations, against 6 from thermal desorption off single faces of TiO2 and MgO: 24% off on average (our mark is 25%), and 5 are too large in size; the changes between them are 40% off (mark 50%), and 6 of 6 go the right way. This met our marks.", "r²SCAN+rVV10's surface energies with water, against 7 measured on powders: 62% off on average (our mark is 25%), and 0 are too large in size; the changes between them are 92% off (mark 50%), and 13 of 17 go the right way. This missed our marks.", "The crystals' ionisation energies in HSE06, one-shot or self-consistent, against 9 from photoemission on oxides and GaN: 7% off on average (our mark is 10%), and 3 are too large in size; the changes between them are 71% off (mark 50%), and 24 of 27 go the right way. This missed our marks.", "A search with twice the effort, from another seed, found a lower form, by over 0.02 J/m², in 3 of 34 films with an ending or moved ions that keep their phase. The largest gain was 0.09 J/m², or 8% of their mean surface energy.", "The records give the forms so found, but a film with no such start may have missed as much.", "With hydrogen on the faces, the levels depend on which of several nearly tied arrangements is lowest. In 33 of our first 94 watered films with several forms, those within 0.1 eV of each other differed by over 0.5 eV in the vacuum's step, and by up to 1.9 eV, or 30% of an ionisation energy.", "In PBEsol, Quantum ESPRESSO's energies for each area differ from VASP's by 1.1% on average, in 82 of our bare films.", "On average over the 348 of our bare HfO2 films that had both, one-shot HSE06 differs from self-consistent HSE06 by 0.3% in the energy for each area, +0.05 eV (+0.6%) in the ionisation energy and +0.13 eV (+2.5%) in the gap.", "Another code, our DFT code, with its own PAW files, puts the polar, antipolar and tetragonal crystals' r²SCAN+rVV10 energies over the monoclinic's within 2.1 meV per cation of VASP's, and within 3.5%."], "doubts": ["Some of these results are doubtful; see the notes after them."], "thickness_at_the_crystal's_density_nm": 1.43, "r²SCAN+rVV10_phase": "Of the 66 bonds that its middle has as cut, it has broken 0, and it has made 0 new. As vectors they lie 0.03 Å from the crystal's. The coordination there is 5.9. So it keeps its phase.", "energies": {"about": "The film's energy over that of its crystal and the gases, for the area of its two faces, so it's their mean. The cell takes up 6 H2O, as free molecules at 0 K.", "surface_energy_J_per_m2": {"r²SCAN+rVV10": -0.064, "r²SCAN": -0.119, "PBEsol": -0.168, "LDA": -0.408, "one-shot HSE06": -0.043}, "the_compound's_usual_phase": "monoclinic (P2₁/c)", "the_film's_energy_over_that_phase's_crystal_and_the_gases_meV_per_cation": {"r²SCAN+rVV10": 100.0, "r²SCAN": 54.8, "PBEsol": 79.7, "LDA": 54.9, "one-shot HSE06": 51.6}, "its_own_crystal's_part_of_that_meV_per_cation": {"r²SCAN+rVV10": 120.4, "r²SCAN": 92.7, "PBEsol": 133.1, "LDA": 184.9, "one-shot HSE06": 65.4}, "coverage": "7.35 × (H2O taken up) per nm²", "energy_of_the_change_from_the_bare_film_eV": {"for": "each (H2O taken up)", "r²SCAN+rVV10": -1.695, "r²SCAN": -1.568, "PBEsol": -1.475, "LDA": -1.85, "one-shot HSE06": -1.429, "methods_agree_on_the_sign": "yes"}}, "r²SCAN+rVV10_stress": {"about": "The film's stress beyond its crystal's, as the mean of its two faces. It's positive where a face would shrink, and x is along the cell's first axis.", "surface_stress_N_per_m": {"xx": 0.01, "yy": -0.4, "xy": 0.34}}, "levels_eV": {"the_top's_vacuum_over_the_bottom's": {"r²SCAN+rVV10": 0.0, "r²SCAN": 0.0, "PBEsol": 0.0, "LDA": 0.0}, "about_the_edges": "Against the vacuum beside each face. The film's own edges are its last filled and first empty levels, wherever in the film they lie. The crystal's edges are those of the bulk, placed by the mean potential at the middle layers' cations, so they leave out surface states and confinement.", "the_film's_own_edges": {"r²SCAN+rVV10": {"top": {"ionisation_energy": 6.75, "electron_affinity": 1.47}, "bottom": {"ionisation_energy": 6.75, "electron_affinity": 1.47}, "gap": 5.28}, "one-shot HSE06": {"top": {"ionisation_energy": 7.54, "electron_affinity": 0.99}, "bottom": {"ionisation_energy": 7.54, "electron_affinity": 0.99}, "gap": 6.55}}, "the_crystal's_edges": {"r²SCAN+rVV10": {"top": {"ionisation_energy": 6.89, "electron_affinity": 1.5}, "bottom": {"ionisation_energy": 6.88, "electron_affinity": 1.5}, "gap": 5.38}, "one-shot HSE06": {"top": {"ionisation_energy": 7.62, "electron_affinity": 1.03}, "bottom": {"ionisation_energy": 7.62, "electron_affinity": 1.03}, "gap": 6.59}}, "change_in_the_crystal's_ionisation_energy_from_the_bare_film_as_the_faces'_mean": {"r²SCAN+rVV10": -0.32, "one-shot HSE06": -0.33, "methods_agree_on_the_sign": "yes"}}, "r²SCAN+rVV10_structure": {"about": "Coordinations are Hoppe's effective ones, with their weighted bond lengths. An anion's charge is Bader's, with its hydrogens'. A face's anions are those down to 1.2 Å under its outer layer of cations.", "space_group_within_0.05_A": "P-1", "its_cut_leaves_two_like_faces": true, "the_crystal": {"coordination": 5.9, "bond_A": 2.081, "bader_charge_e": 2.67, "anions": ["8 O on 3 cations at 2.09 Å, -1.33 e"]}, "layers_of_cations_from_the_top": {"coordination": [5.6, 5.9, 5.9, 5.9, 5.9, 5.9, 5.9, 5.6], "bond_A": [2.072, 2.078, 2.081, 2.081, 2.081, 2.081, 2.078, 2.072], "bader_charge_e": [2.67, 2.68, 2.67, 2.67, 2.67, 2.67, 2.68, 2.67]}, "spacings_between_them_A": [1.837, 1.769, 1.79, 1.779, 1.79, 1.769, 1.837], "their_changes_from_the_crystal's_percent": [3.0, -0.8, 0.3, -0.3, 0.3, -0.8, 3.0], "each_face's_anions_and_any_foreign_ones_inside": {"top": ["1 O on 2 cations at 1.98 Å, -1.28 e", "1 O on 3 cations at 2.10 Å, -1.34 e", "2 OH on 1 cation at 2.04 Å, -0.68 e", "2 OH on 2 cations at 2.13 Å, -0.69 e", "1 OH2 on 1 cation at 2.30 Å, +0.02 e"], "bottom": ["1 O on 2 cations at 1.98 Å, -1.28 e", "1 O on 3 cations at 2.10 Å, -1.34 e", "2 OH on 1 cation at 2.04 Å, -0.68 e", "2 OH on 2 cations at 2.13 Å, -0.69 e", "1 OH2 on 1 cation at 2.30 Å, +0.02 e"]}, "cell_A": [[5.708, 0.0, 0.0], [0.0, 7.148, 0.0], [0.0, 0.0, 32.1]], "fractional_positions": {"H": "0.6686 0.6115 0.7813; 0.6148 0.9452 0.7547; 0.0948 0.9329 0.7518; 0.2775 0.0896 0.7430; 0.2538 0.4361 0.7157; 0.4377 0.9100 0.7044; 0.5612 0.4524 0.2957; 0.7452 0.9263 0.2844; 0.7213 0.2729 0.2571; 0.9038 0.4299 0.2484; 0.3841 0.4171 0.2454; 0.3307 0.7504 0.2187", "O": "0.6723 0.6932 0.7577; 0.1061 0.0644 0.7450; 0.5818 0.0553 0.7374; 0.9049 0.3947 0.7052; 0.4014 0.4157 0.7013; 0.4005 0.8015 0.6864; 0.8966 0.8367 0.6832; 0.1194 0.1257 0.6521; 0.6144 0.1512 0.6451; 0.6118 0.5401 0.6340; 0.1082 0.5652 0.6272; 0.8922 0.8585 0.5943; 0.3908 0.8839 0.5891; 0.3955 0.2786 0.5775; 0.8948 0.2979 0.5723; 0.1037 0.5929 0.5390; 0.6038 0.6158 0.5339; 0.6039 0.0119 0.5218; 0.1044 0.0344 0.5165; 0.8944 0.3282 0.4836; 0.3950 0.3507 0.4783; 0.3951 0.7469 0.4662; 0.8953 0.7696 0.4611; 0.1040 0.0647 0.4277; 0.6033 0.0839 0.4225; 0.6081 0.4787 0.4110; 0.1066 0.5041 0.4058; 0.8906 0.7972 0.3729; 0.3871 0.8224 0.3661; 0.3845 0.2113 0.3550; 0.8795 0.2368 0.3479; 0.1025 0.5257 0.3169; 0.5986 0.5610 0.3136; 0.5976 0.9467 0.2988; 0.0939 0.9677 0.2949; 0.4171 0.3070 0.2626; 0.8926 0.2984 0.2551; 0.3266 0.6691 0.2424", "Hf": "0.6946 0.6126 0.6973; 0.8325 0.1289 0.6944; 0.1694 0.8453 0.6387; 0.3286 0.3496 0.6385; 0.8188 0.5766 0.5837; 0.6756 0.0780 0.5833; 0.3197 0.8132 0.5278; 0.1777 0.3140 0.5277; 0.8211 0.0485 0.4723; 0.6792 0.5494 0.4723; 0.3233 0.2846 0.4168; 0.1801 0.7860 0.4164; 0.6702 0.0129 0.3615; 0.8295 0.5172 0.3614; 0.1663 0.2336 0.3057; 0.3044 0.7498 0.3027"}}, "notes_on_the_results": {"doubts": ["The bare film that its change counts from is only metastable, 0.13 J/m² over one that has left the phase, in r²SCAN+rVV10."]}, "run_times": ["a crystal's r²SCAN+rVV10 relaxation in VASP, with steps from PET-MAD, 2 runs (12 atoms): 415 to 473 s each on 16 vCPUs (AMD EPYC).", "a search of the faces with the learned potential PET-MAD, 8 runs (48 to 66 atoms): 111 to 810 s each on 16 vCPUs (AMD EPYC, Intel Xeon).", "a film's r²SCAN+rVV10 relaxation in VASP, with steps from PET-MAD, 6 runs (48 to 66 atoms): 471 to 894 s each on 16 vCPUs (AMD EPYC, Intel Xeon).", "relaxations with the learned potential PET-MAD, 6 runs (48 to 66 atoms): 30 to 90 s each on 8 vCPUs (AMD EPYC, Intel Xeon).", "a film's single points in VASP, in r²SCAN+rVV10, r²SCAN, PBEsol and the LDA, with Bader's charges by critic2, 2 runs (48 to 66 atoms): 636 to 1,002 s each on 16 vCPUs (AMD EPYC).", "a film's one-shot HSE06 single point in VASP, after one in r²SCAN+rVV10, 2 runs (48 to 66 atoms): 971 to 1,284 s each on 16 vCPUs (AMD EPYC).", "a crystal's single points in VASP, in r²SCAN+rVV10, r²SCAN, PBEsol and the LDA, with Bader's charges by critic2 (12 atoms): 142 s on 8 vCPUs (Intel Xeon).", "a crystal's one-shot HSE06 single point in VASP, after one in r²SCAN+rVV10, 3 runs (12 atoms): 134 to 192 s each on 8 vCPUs (AMD EPYC, Intel Xeon).", "a crystal's single points in VASP, in r²SCAN+rVV10, r²SCAN, PBEsol and the LDA, with Bader's charges by critic2, 2 runs (12 atoms): 176 to 228 s each on 16 vCPUs (AMD EPYC).", "a film's HSE06 single point in VASP, after one in r²SCAN+rVV10 (48 atoms): 5,325 s on 32 vCPUs (Intel Xeon).", "a crystal's HSE06 single point in VASP, after one in r²SCAN+rVV10 (12 atoms): 733 s on 32 vCPUs (Intel Xeon).", "a molecule's r²SCAN+rVV10 relaxation in VASP, and its single points in the other functionals (3 atoms): 457 s on 16 vCPUs (AMD EPYC)."]}